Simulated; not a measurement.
{"formula": "KRh2As2", "space_group": "I4/mmm", "property": "plasma frequency and Fermi velocity", "method": {"name": "r²SCAN", "program": "The DFT code and BoltzTraP2 26.3.1", "known_error": "In our tests on 28 metals, its plasma frequencies missed the measured ones by 13% in the median and were mostly too high, most of all in the magnets Fe and FeSn, at 1.7 and 2.6 times the measured."}, "notes": ["BoltzTraP2 interpolated the bands from 180 irreducible k-points. The sums over the Fermi surface are at 300 K, without spin–orbit coupling. The plasma frequency is Drude's, unscreened. All electrons are taken to have one mean free path λ, which isn't calculated. Correlations that make electrons heavier are left out."], "values": {"plasma_frequency_eV": 3.4, "rms_fermi_velocity_1e5_m_per_s": 5.73, "resistivity_times_mean_free_path_1e-16_ohm_m2": 24.9, "lowest_plasma_frequency_eV": 1.38, "highest_plasma_frequency_eV": 4.05, "resistivity_times_mean_free_path_along_best_axis_1e-16_ohm_m2": 17.6, "resistivity_times_mean_free_path_along_worst_axis_1e-16_ohm_m2": 149}, "structure": {"cell": {"a": 3.997, "c": 13.425}, "sites": [["K", "2a", 0, 0, 0], ["Rh", "4d", 0, 0.5, 0.25], ["As", "4e", 0, 0, 0.3524]], "relaxed_in": "r²SCAN", "starting_structure": "a calculated one from the Materials Project"}, "ground_state": {"method": "r²SCAN", "program": "dft", "energy_above_hull_meV_per_atom": 0, "magnetic_order": "none"}, "notes_on_the_results": {"notes": ["The plasma frequency is 4.05 eV in the ab plane and 1.38 along c, with a root mean square of 3.40. On their own k-mesh, these sums have 0.29 states per eV and atom at the Fermi level.", "The resistivity times λ is 17.6 × 10⁻¹⁶ Ω m² in the ab plane and 149 along c, with a harmonic mean of 24.9."]}, "run_times": {"this_property": ["r²SCAN single point with band energies, 3 runs (5 atoms, 400 k-points): from 13 s (bands at 87 k-points) to 39 s (bands at 320 k-points) on 4 vCPUs, summing to 69 s.", "BoltzTraP2, band interpolation and Boltzmann transport, 2 runs (5 atoms, 4 bands): 4 s (87 irreducible k-points) and 5 s (180 irreducible k-points) on 4 vCPUs (Intel Xeon).", "Together these used 5.2 vCPU-minutes."]}}